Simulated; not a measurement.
{"formula": "Li3Mg2USe6", "space_group": "C2/m", "property": "orbital make-up of the electronic states", "method": {"name": "r²SCAN, with Löwdin's projections of the states", "program": "our DFT code", "known_error": "In our tests on 61 crystals, our DFT code and VASP agreed within 0.05 eV on a centre and 1 point on a share nine times in ten, but another choice of orbitals often changes a share by 10 to 60% of itself, and typically moves a centre by 0.1 eV, or by 0.3 for an early metal's d and 0.7 for a metal's p."}, "notes": ["Our DFT code projects the states on free atoms' orbitals, made orthogonal by Löwdin's method, and our own script averages over energy, so counts and shares are approximate.", "A shell's centre is the mean energy of the middle 80% of its filled states, over all its element's atoms, and its marks are the means around their 10% and 90% points. Its count includes its share of the bonds, so a formally empty shell has one too.", "Energies are from the valence-band top, and states are counted down to −12 eV, or −17 for U 6d and Se 4p. A shell may have gaps between its marks, so its centre is a mean and needn't be a level. Weight in a distant band can pull a mark far out, and the centre too.", "In reality the 5f states of U are much changed by spin–orbit coupling and by correlation, which are left out, so their figures are only a rough guide.", "The shares of the highest filled and the lowest empty state are means over any states that are degenerate with them. Those within 0.3 eV can differ, since a flatter band nearby can outweigh that state.", "The rest of the states lies in shells that aren't named, such as most elements' outer s, or in no orbital, as between the atoms. Most metals' empty p shells aren't projected on, so their neighbours' counts and shares take in part of that weight.", "The d shell of U is wide enough to take in part of the neighbours' states, so its weight in the filled states can be too high.", "These states are calculated without spin–orbit coupling, which would split Se 4p.", "The remaining notes are on the crystal's structure and ground state.", "A partly filled 5f shell has several states in r²SCAN, and a calculation can end in one that is up to 0.1 eV per atom above the lowest, with another gap and another ranking of the magnetic orders.", "The ground state's moments on uranium are the spins alone, without the orbital moments that spin–orbit coupling brings. The real moments on uranium, and their order, may be quite different, or they may vanish.", "r²SCAN puts the filled 5f levels of uranium too high and the empty ones too low, so the real gap may be much wider than r²SCAN's.", "With spin–orbit coupling a gap in r²SCAN is usually too narrow, so it needn't be nearer the real one than the gap without.", "r²SCAN can choose the wrong magnetic order, or give one to a crystal that really has none."], "caution": "The crystal's structure or ground state is in some doubt; see the notes after the results.", "values": {"filled_shells": {"U 6d": {"electrons_per_atom": 2.7, "centre_eV": null, "lower_mark_eV": null, "upper_mark_eV": -1.3}, "U 5f": {"electrons_per_atom": 2.9, "centre_eV": -0.58, "lower_mark_eV": -1.9, "upper_mark_eV": 0.0}, "Se 4p": {"electrons_per_atom": 4.9, "centre_eV": -1.72, "lower_mark_eV": -3.3, "upper_mark_eV": -0.4}}, "shares_within_0.3_eV_of_the_valence_band_top_percent": {"Se 4p": 52, "U 5f": 46, "the rest": 1}, "shares_within_0.3_eV_of_the_conduction_band_bottom_percent": {"U 5f": 68, "Se 4p": 27, "the rest": 5}, "shares_of_the_highest_filled_state_percent": {"U 5f": 97, "Se 4p": 3}, "shares_of_the_lowest_empty_state_percent": {"U 5f": 74, "Se 4p": 21, "the rest": 6}}, "structure": {"cell": {"a": 6.763, "b": 11.713, "c": 6.827, "beta": 109.25}, "sites": [["Li", "2a", 0, 0, 0], ["Li", "4g", 0, 0.3373, 0], ["Mg", "4h", 0, 0.1672, 0.5], ["U", "2d", 0, 0.5, 0.5], ["Se", "4i", 0.2467, 0, 0.7432], ["Se", "8j", 0.2481, 0.3331, 0.7456]], "relaxed_in": "r²SCAN", "starting_structure": "a calculated one from the Alexandria database"}, "ground_state": {"method": "r²SCAN", "program": "our DFT code", "energy_above_hull_meV_per_atom": 0, "magnetic_order": "antiferromagnetic"}, "notes_on_the_results": {"notes": ["Part of U 6d lies far down, among the s bands, which pull its lower mark down to −11.9 eV, and can pull its centre too, which comes out at −4.00 eV, so neither is given as a value.", "The remaining notes are on the crystal's structure and ground state.", "The ground state's band edges weren't searched for again with spin–orbit coupling, so its gap with that may be too wide."]}, "run_times": {"this_property": ["Our DFT code, r²SCAN single point with density of states (24 atoms, 48 k-points, 405-point k-mesh for the density of states, spin-polarised): 7.6 min on 16 vCPUs (Intel Xeon)."]}}